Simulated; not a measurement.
{"formula": "Y4GeAs2", "space_group": "I-42d", "property": "magnetic ground state among collinear orders", "method": {"name": "r²SCAN", "program": "dft", "known_error": "On metals with no moment on V to Ni or in an f shell in our tests, it told rightly whether a magnet has a net moment or is an antiferromagnet in 4 of 7, gave moments to 7 of 18 that have no magnetic order, and made weak magnets' moments several times too large. Its competing phases and elements may have used any of our builds. Put on one zero, their energies agreed within 0.13 meV per atom in nine of ten, but about one magnetic run in fifty ended in another state."}, "notes": ["The moments are spins alone, and a site's is that within a sphere whose radius is about 0.4 of its atom's shortest bond.", "The polarisation is averaged over about 0.1 eV."], "caution": "Some of these results are doubtful; see the notes after them.", "values": {"magnetic_order": "ferromagnetic", "kind_of_order_is_decided_in_this_method": true, "net_moment_μB_per_formula_unit": 1.89, "magnetisation_T": 0.13, "site_moments_μB": {"Y": 0.2, "Ge": -0.05}, "spin_polarisation_at_fermi_level_percent": 48, "list_of_orders": [{"order": "parallel spins", "energy_meV_per_magnetic_atom": 0}, {"order": "no moments", "energy_meV_per_magnetic_atom": 11.1}]}, "structure": {"cell": {"a": 8.774, "c": 8.754}, "sites": [["Y", "16e", 0.0644, 0.1839, 0.3085], ["Ge", "4a", 0, 0, 0], ["As", "8d", 0.3755, 0.25, 0.125]], "relaxed_in": "r²SCAN", "starting_structure": "a calculated one from the Alexandria database"}, "ground_state": {"method": "r²SCAN", "program": "dft", "energy_above_hull_meV_per_atom": 85}, "notes_on_the_results": {"notes": ["By their coarse meshes of k-points, the list's energies can be several meV off.", "DFT often gives a metal weak moments that the real one lacks, so this one's may not be real.", "This is the lowest state found from ten collinear starts. The list's distances and energies, per Y, are from rougher runs with fewer k-points, on the structure relaxed from parallel spins. With the two compared states relaxed and with the full k-points, the best other state lies 10.5 meV per Y higher.", "It isn't a half-metal: the minority spin has a gap of 0.53 eV, but the Fermi level lies 0.11 eV above it."]}}